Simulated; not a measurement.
{"subject": "A step of wet etching: the B–O bond of B(OH)₂–OSi(OH)₃, attacked in water by HF, with 6 further water molecules", "context": "The cluster is a free molecule that stands for one site of borosilicate glass, with no lattice to hold it. The etchant is met in dilute HF. Clusters and etchants are crossed systematically, so this needn't be a workable etch, and one step's rate isn't a film's etch rate.", "cluster_smiles": "O[Si](O)(O)[O:2][B:1](O)O", "etchant_smiles": "[FH:3]", "numbered_atoms": "1 is the centre, 2 leaves it, and 3 or an atom like it attacks. Protons on N, O, S and halogens are free to move, so the names are of the starting forms.", "total_charge": 0, "method": {"search": "A learned potential (OrbMol-v2), with a correction for the solvent that we fitted to DFT, searched at random for the complexes, intermediates and saddles, with protons passing directly or by way of the other molecules. It kept only paths on which the named etchant breaks the named bond, though a water may bind the centre too, and which leave the cluster's other bonds whole. So an attack by another of the molecules, on another bond or on a capping group may be faster. Most of that search ran on a quicker network that we taught to copy the potential, which then refined the lowest. All structures are closed shells, so no path by way of radicals, or of the solid's own electrons and holes, was searched.", "structures_and_vibrations": "B3LYP-D4 in PySCF, in a C-PCM continuum of water with SMD's radii (but at least 2 Å for metals), then converged the lowest candidates, followed each saddle downhill to both its ends by relaxations in short steps, and gave the vibrations, by differences of its forces. Its basis is def2-SVP on H to F, and def2-TZVP on heavier atoms without the main groups' f functions, with diffuse functions on N, chalcogens and halogens. Every structure, vibration and energy here is from DFT or beyond. ", "energies": "Final energies are single points by PySCF, in the def2-TZVPD basis with density fitting, in SMD's continuum of water at 25 °C, with SMD18's radii for Br and I and at least 2 Å for each metal. Elements past Kr have def2's scalar-relativistic core potentials, and there is no other relativity, no spin–orbit coupling and no counterpoise correction. The second continuum is C-PCM, with 1.2 times the van der Waals radii (1.32 Å for H, and at least 2.4 Å for metals) and no surface tensions. The values in a vacuum are on the same structures. There most ions with two or more negative charges don't bind their last electrons, which only the basis holds in. CCSD(T) is a composite estimate of its basis limit in a vacuum, with ωB97M-V's solvation energy added: Hartree–Fock in quadruple zeta, MP2's correlation extrapolated from triple and quadruple zeta (both by PySCF), and Psi4's DLPNO-CCSD(T) less its local MP2 in triple zeta, with its normal cut-offs, but for a tight one on pairs and looser ones on triples. The bases are jun-cc-pV(n+d)Z for H, B to F and Al to Cl, cc-pwCVnZ for the d block, and aug-cc-pwCVnZ less its highest diffuse shell for the heavier p block, with core potentials from Cu on. The d block's outer cores and the heavier p block's d shells are correlated, and other cores are frozen. On 14 small reactions of ours, the local approximation was 0.014 eV (0.6% of their mean size) from canonical CCSD(T) on average, and at most 0.04 eV (3%), and bound every complex a little too weakly.", "charges_and_bond_orders": "Charges, Wiberg's bond orders (both in intrinsic atomic orbitals) and frontier levels are ωB97M-V's in SMD. Atoms are numbered by their lines in that point's own structure, and angles are in degrees.", "free_energies": "A free energy adds to each method's energy the zero-point and thermal terms of a rigid rotor and harmonic oscillator, with Grimme's free-rotor entropy for soft modes, at 1 mol/L. Each state is the lowest arrangement that was found for it, with no symmetry number or entropy of conformers, so values are for one bond. Changes of conformer and of hydrogen bonds, the moves of protons away from an intermediate's centre or within the reactants' and products' complexes, and a metal's uptake of water are all taken to be fast.", "barriers_and_rates": "The barrier is the largest rise in free energy along the path, from the separate reactants, their complex, or any intermediate that is reached before that rise's top. B3LYP-D4, with estimated thermal terms, judges which minima off the path are so reached. But where such a minimum seemed deep enough to raise the barrier, and its way in lay within about 30 kJ/mol of that top, ωB97M-V at 25 °C settles it for all methods. Every method's barrier is along the path that is lowest by ωB97M-V, which needn't be its own lowest. Rates are Eyring's, with no tunnelling or recrossing. The continuum is that of pure water at 25 °C at every temperature, which is a rough stand-in for a hot or concentrated bath, and its own entropy is counted in the energy. Bringing molecules together costs a gas's entropy here, so a barrier from the separate reactants probably grows too fast with temperature, by roughly 15 kJ/mol in 100 K, and these rates give no reliable activation energy."}, "known_errors": "These calculations missed their check against measurements, in every method. On 31 measured rates of molecules in water, ωB97M-V's barriers are 13 kJ/mol (17%) off on average, which is over a hundredfold in rate. It orders 49 of 53 clearly different pairs of molecules' rates rightly, but its differences are about as far off as the measured ones are large. Against 19 etch rates of Si, Ge and their compounds, each taken as one site's barrier, it's 27 kJ/mol (30%) off, and orders only 16 of 21 clear pairs rightly, so it doesn't predict selectivities. Its 22 activation energies are 30 kJ/mol (51%) too low on average. No molecule tested an oxidation, fluoride's attack on Si, or any bond of Si or Ge but Si–O, and nothing tested HfO₂, ZrO₂, a low-k film or any III–V compound but AlN. For four reactions of fluoroborates, ωB97M-V's barriers are 16 kJ/mol (17%) off on average. In our own tests, three new searches in place of the one, with an earlier and less thorough way of following them up, moved 102 barriers by 4 kJ/mol (6%) on average, 13 of them by over 10, and by at most 26. Converging and vibrating the structures again in a triple-zeta basis on every atom moved 21 smaller cases' barriers by 1.2 kJ/mol (1.4%) on average, and by at most 4. The forces leave out the grid's response. Adding it, on a finer grid, moved 34 structures' free energies by 0.3 kJ/mol on average (0.4% of a typical barrier), and by at most 3.", "separate_reactants": {"about": "The zero of every level is the cluster alone at 1 mol/L, and the etchant together with its waters at 1 mol/L, each in the continuum.", "cluster": {"centre": "B2", "centre's_charge": 0.99, "centre's_neighbours": [{"atoms": "B2–O4", "group": "O(Si), which leaves", "length_ang": 1.375, "bond_order": 0.94, "charge": -0.89, "hydrogen_bonds_accepted": 0}, {"atoms": "B2–O1", "group": "OH", "length_ang": 1.367, "bond_order": 1.01, "charge": -0.75, "hydrogen_bonds_accepted": 0, "angle_from_the_leaving_atom": 121}, {"atoms": "B2–O3", "group": "OH", "length_ang": 1.369, "bond_order": 1.0, "charge": -0.75, "hydrogen_bonds_accepted": 0, "angle_from_the_leaving_atom": 119}], "highest_filled_eV": -11.565, "lowest_empty_eV": 0.49}, "etchant_with_its_waters": {"molecules": "HF + 6 H₂O", "highest_filled_eV": -11.589}}, "mechanism": "associative: the centre takes a new group, and the bond breaks afterwards", "lowest_path_found": [{"point": "the reactants' complex", "molecules": "BSiH₅O₆ + HF + 6 H₂O", "free_energy_at_25_C_kJ_per_mol": {"ωB97M-V": 9.5, "PBE0-D3(BJ)": 4.5, "r²SCAN-D4": 2.7, "LC-ωPBE-D3(BJ)": 12.3, "ωB97M-V in C-PCM": 8.4}, "energy_without_thermal_terms_by_ωB97M-V_kJ_per_mol": -58.7, "centre": "B6", "centre's_charge": 0.95, "centre's_neighbours": [{"atoms": "B6–O5", "group": "O(Si), which leaves", "length_ang": 1.381, "bond_order": 0.93, "charge": -0.89, "hydrogen_bonds_accepted": 0}, {"atoms": "B6–O7", "group": "OH", "length_ang": 1.374, "bond_order": 1.0, "charge": -0.75, "hydrogen_bonds_accepted": 0, "angle_from_the_leaving_atom": 122}, {"atoms": "B6–O8", "group": "OH", "length_ang": 1.36, "bond_order": 1.04, "charge": -0.76, "hydrogen_bonds_accepted": 0, "angle_from_the_leaving_atom": 120}]}, {"point": "saddle 1", "what": "Between the two ends of its descents, B6–F9 forms and H21 moves from F9 to O14.", "unstable_mode_per_cm": "249i", "that_mode_mostly_changes": ["B6–F9"], "free_energy_at_25_C_kJ_per_mol": {"ωB97M-V": 40.0, "PBE0-D3(BJ)": 43.5, "r²SCAN-D4": 32.1, "LC-ωPBE-D3(BJ)": 48.9, "ωB97M-V in C-PCM": 50.6}, "energy_without_thermal_terms_by_ωB97M-V_kJ_per_mol": -41.8, "centre": "B6", "centre's_charge": 0.91, "centre's_neighbours": [{"atoms": "B6–O5", "group": "O(Si), which leaves", "length_ang": 1.413, "bond_order": 0.85, "charge": -0.88, "hydrogen_bonds_accepted": 1}, {"atoms": "B6–O7", "group": "OH", "length_ang": 1.399, "bond_order": 0.93, "charge": -0.76, "hydrogen_bonds_accepted": 1, "angle_from_the_leaving_atom": 115}, {"atoms": "B6–O8", "group": "OH", "length_ang": 1.388, "bond_order": 0.96, "charge": -0.77, "hydrogen_bonds_accepted": 0, "angle_from_the_leaving_atom": 119}, {"atoms": "B6–F9", "group": "F", "length_ang": 1.934, "bond_order": 0.27, "charge": -0.57, "hydrogen_bonds_accepted": 2, "angle_from_the_leaving_atom": 99}], "other_changing_bonds": [{"atoms": "F9–H21", "length_ang": 1.393, "bond_order": 0.22}, {"atoms": "O14–H21", "length_ang": 1.048, "bond_order": 0.61}]}, {"point": "intermediate 1", "what": "an adduct", "molecules": "BSiH₅O₆F⁻ + H₃O⁺ + 5 H₂O", "free_energy_at_25_C_kJ_per_mol": {"ωB97M-V": 11.5, "PBE0-D3(BJ)": 11.3, "r²SCAN-D4": 3.3, "LC-ωPBE-D3(BJ)": 16.0, "ωB97M-V in C-PCM": 18.8}, "energy_without_thermal_terms_by_ωB97M-V_kJ_per_mol": -71.1, "centre": "B6", "centre's_charge": 0.93, "centre's_neighbours": [{"atoms": "B6–O5", "group": "O(Si), which leaves", "length_ang": 1.441, "bond_order": 0.8, "charge": -0.91, "hydrogen_bonds_accepted": 0}, {"atoms": "B6–O7", "group": "OH", "length_ang": 1.479, "bond_order": 0.74, "charge": -0.75, "hydrogen_bonds_accepted": 1, "angle_from_the_leaving_atom": 114}, {"atoms": "B6–O8", "group": "OH", "length_ang": 1.456, "bond_order": 0.8, "charge": -0.76, "hydrogen_bonds_accepted": 1, "angle_from_the_leaving_atom": 108}, {"atoms": "B6–F9", "group": "F", "length_ang": 1.469, "bond_order": 0.66, "charge": -0.51, "hydrogen_bonds_accepted": 1, "angle_from_the_leaving_atom": 109}]}, {"point": "saddle 2", "what": "Between the two ends of its descents, H28 moves from O13 to O5.", "unstable_mode_per_cm": "559i", "that_mode_mostly_changes": ["O5–H28", "O13–H28"], "free_energy_at_25_C_kJ_per_mol": {"ωB97M-V": 29.4, "PBE0-D3(BJ)": 27.9, "r²SCAN-D4": 19.5, "LC-ωPBE-D3(BJ)": 31.2, "ωB97M-V in C-PCM": 38.1}, "energy_without_thermal_terms_by_ωB97M-V_kJ_per_mol": -46.1, "centre": "B6", "centre's_charge": 0.95, "centre's_neighbours": [{"atoms": "B6–O5", "group": "O(Si), which leaves", "length_ang": 1.55, "bond_order": 0.61, "charge": -0.84, "hydrogen_bonds_accepted": 1}, {"atoms": "B6–O7", "group": "OH", "length_ang": 1.441, "bond_order": 0.82, "charge": -0.76, "hydrogen_bonds_accepted": 1, "angle_from_the_leaving_atom": 111}, {"atoms": "B6–O8", "group": "OH", "length_ang": 1.446, "bond_order": 0.82, "charge": -0.78, "hydrogen_bonds_accepted": 1, "angle_from_the_leaving_atom": 109}, {"atoms": "B6–F9", "group": "F", "length_ang": 1.422, "bond_order": 0.72, "charge": -0.52, "hydrogen_bonds_accepted": 0, "angle_from_the_leaving_atom": 105}], "other_changing_bonds": [{"atoms": "O5–H28", "length_ang": 1.229, "bond_order": 0.38}, {"atoms": "O13–H28", "length_ang": 1.188, "bond_order": 0.44}]}, {"point": "intermediate 2", "what": "an adduct", "molecules": "BSiH₆O₆F + 6 H₂O", "free_energy_at_25_C_kJ_per_mol": {"ωB97M-V": 23.9, "PBE0-D3(BJ)": 27.4, "r²SCAN-D4": 18.0, "LC-ωPBE-D3(BJ)": 31.1, "ωB97M-V in C-PCM": 27.3}, "energy_without_thermal_terms_by_ωB97M-V_kJ_per_mol": -54.0, "centre": "B6", "centre's_charge": 0.95, "centre's_neighbours": [{"atoms": "B6–O5", "group": "OH(Si), which leaves", "length_ang": 1.594, "bond_order": 0.54, "charge": -0.8, "hydrogen_bonds_accepted": 0}, {"atoms": "B6–O7", "group": "OH", "length_ang": 1.427, "bond_order": 0.86, "charge": -0.77, "hydrogen_bonds_accepted": 1, "angle_from_the_leaving_atom": 108}, {"atoms": "B6–O8", "group": "OH", "length_ang": 1.431, "bond_order": 0.85, "charge": -0.76, "hydrogen_bonds_accepted": 1, "angle_from_the_leaving_atom": 108}, {"atoms": "B6–F9", "group": "F", "length_ang": 1.419, "bond_order": 0.72, "charge": -0.5, "hydrogen_bonds_accepted": 0, "angle_from_the_leaving_atom": 103}]}, {"point": "saddle 3", "what": "Between the two ends of its descents, B6–O5 breaks.", "unstable_mode_per_cm": "205i", "that_mode_mostly_changes": ["O5–B6"], "free_energy_at_25_C_kJ_per_mol": {"ωB97M-V": 32.7, "PBE0-D3(BJ)": 37.5, "r²SCAN-D4": 30.7, "LC-ωPBE-D3(BJ)": 43.1, "ωB97M-V in C-PCM": 32.6}, "energy_without_thermal_terms_by_ωB97M-V_kJ_per_mol": -45.2, "centre": "B6", "centre's_charge": 0.99, "centre's_neighbours": [{"atoms": "B6–O5", "group": "OH(Si), which leaves", "length_ang": 1.941, "bond_order": 0.29, "charge": -0.83, "hydrogen_bonds_accepted": 0}, {"atoms": "B6–O7", "group": "OH", "length_ang": 1.391, "bond_order": 0.93, "charge": -0.76, "hydrogen_bonds_accepted": 0, "angle_from_the_leaving_atom": 101}, {"atoms": "B6–O8", "group": "OH", "length_ang": 1.386, "bond_order": 0.94, "charge": -0.77, "hydrogen_bonds_accepted": 1, "angle_from_the_leaving_atom": 103}, {"atoms": "B6–F9", "group": "F", "length_ang": 1.38, "bond_order": 0.78, "charge": -0.48, "hydrogen_bonds_accepted": 0, "angle_from_the_leaving_atom": 96}]}, {"point": "the products' complex", "molecules": "SiH₄O₄ + BH₂O₂F + 6 H₂O", "free_energy_at_25_C_kJ_per_mol": {"ωB97M-V": 13.7, "PBE0-D3(BJ)": 12.7, "r²SCAN-D4": 9.8, "LC-ωPBE-D3(BJ)": 22.8, "ωB97M-V in C-PCM": 15.3}, "energy_without_thermal_terms_by_ωB97M-V_kJ_per_mol": -60.7, "centre": "B6", "centre's_charge": 1.04, "centre's_neighbours": [{"atoms": "B6–O5", "group": "OH(Si), which leaves", "length_ang": 3.524, "bond_order": 0, "charge": -0.94, "hydrogen_bonds_accepted": 0}, {"atoms": "B6–O7", "group": "OH", "length_ang": 1.355, "bond_order": 1.03, "charge": -0.74, "hydrogen_bonds_accepted": 1}, {"atoms": "B6–O8", "group": "OH", "length_ang": 1.351, "bond_order": 1.05, "charge": -0.74, "hydrogen_bonds_accepted": 1}, {"atoms": "B6–F9", "group": "F", "length_ang": 1.36, "bond_order": 0.82, "charge": -0.46, "hydrogen_bonds_accepted": 0}]}], "barrier": {"at_25_C_kJ_per_mol": {"ωB97M-V": 40.0, "PBE0-D3(BJ)": 43.5, "r²SCAN-D4": 32.3, "LC-ωPBE-D3(BJ)": 48.9, "ωB97M-V in C-PCM": 50.6}, "range_over_the_methods_kJ_per_mol": 18.3, "that_range_as_percent_of_ωB97M-V's_barrier": 46, "by_ωB97M-V_it_runs": "from the separate reactants to saddle 1", "its_parts_by_ωB97M-V_kJ_per_mol": {"energy_in_a_vacuum": -48.8, "the_continuum": 7.0, "zero_point_energy": 18.2, "thermal_enthalpy": -5.9, "minus_T_times_entropy": 69.6}, "the_same_rise_by_the_structures'_B3LYP-D4_kJ_per_mol": 34.3}, "rates": [{"celsius": 25, "barrier_by_ωB97M-V_kJ_per_mol": 40.0, "log10_of_the_rate_per_second_with_1_mol_per_L_of_etchant": {"ωB97M-V": 5.8, "PBE0-D3(BJ)": 5.2, "r²SCAN-D4": 7.1, "LC-ωPBE-D3(BJ)": 4.2, "ωB97M-V in C-PCM": 3.9}, "log10_of_the_dilute_rate_constant_from_the_separate_reactants_by_ωB97M-V_L_per_mol_s": 5.8}, {"celsius": 80, "barrier_by_ωB97M-V_kJ_per_mol": 52.4, "log10_of_the_rate_per_second_with_1_mol_per_L_of_etchant": {"ωB97M-V": 5.1, "PBE0-D3(BJ)": 4.6, "r²SCAN-D4": 6.3, "LC-ωPBE-D3(BJ)": 3.8, "ωB97M-V in C-PCM": 3.5}}], "another_path": {"mechanism": "associative: the centre takes a new group, and the bond breaks afterwards", "points": ["the reactants' complex", "saddle 1", "intermediate 1", {"point": "saddle 4", "what": "Between the two ends of its descents, B6–O5 breaks and H21 moves from O10 to O5.", "unstable_mode_per_cm": "193i", "that_mode_mostly_changes": ["O5–B6"], "free_energy_at_25_C_kJ_per_mol": {"ωB97M-V": 34.9, "PBE0-D3(BJ)": 42.8, "r²SCAN-D4": 34.5, "LC-ωPBE-D3(BJ)": 47.0, "ωB97M-V in C-PCM": 36.5}, "energy_without_thermal_terms_by_ωB97M-V_kJ_per_mol": -37.8, "centre": "B6", "centre's_charge": 0.99, "centre's_neighbours": [{"atoms": "B6–O5", "group": "OH(Si), which leaves", "length_ang": 1.997, "bond_order": 0.27, "charge": -0.85, "hydrogen_bonds_accepted": 0}, {"atoms": "B6–O7", "group": "OH", "length_ang": 1.381, "bond_order": 0.96, "charge": -0.75, "hydrogen_bonds_accepted": 1, "angle_from_the_leaving_atom": 100}, {"atoms": "B6–O8", "group": "OH", "length_ang": 1.388, "bond_order": 0.94, "charge": -0.73, "hydrogen_bonds_accepted": 1, "angle_from_the_leaving_atom": 102}, {"atoms": "B6–F9", "group": "F", "length_ang": 1.376, "bond_order": 0.79, "charge": -0.47, "hydrogen_bonds_accepted": 0, "angle_from_the_leaving_atom": 96}], "other_changing_bonds": [{"atoms": "O5–H21", "length_ang": 1.021, "bond_order": 0.65}, {"atoms": "O10–H21", "length_ang": 1.564, "bond_order": 0.17}]}, "the products' complex"], "barrier_at_25_C_kJ_per_mol": {"ωB97M-V": 40.0, "PBE0-D3(BJ)": 43.5, "r²SCAN-D4": 36.1, "LC-ωPBE-D3(BJ)": 48.9, "ωB97M-V in C-PCM": 50.6}}, "other_minima": [{"point": "intermediate 3", "what": "an adduct", "molecules": "BSiH₆O₆F + 6 H₂O", "free_energy_at_25_C_kJ_per_mol": {"ωB97M-V": 1.4, "PBE0-D3(BJ)": 5.4, "r²SCAN-D4": -1.6, "LC-ωPBE-D3(BJ)": 10.0, "ωB97M-V in C-PCM": 4.9}, "energy_without_thermal_terms_by_ωB97M-V_kJ_per_mol": -85.8, "centre": "B6", "centre's_charge": 0.95, "centre's_neighbours": [{"atoms": "B6–O5", "group": "O(Si), which leaves", "length_ang": 1.42, "bond_order": 0.84, "charge": -0.9, "hydrogen_bonds_accepted": 0}, {"atoms": "B6–O7", "group": "OH₂", "length_ang": 1.549, "bond_order": 0.6, "charge": -0.63, "hydrogen_bonds_accepted": 0, "angle_from_the_leaving_atom": 112}, {"atoms": "B6–O8", "group": "OH", "length_ang": 1.436, "bond_order": 0.84, "charge": -0.76, "hydrogen_bonds_accepted": 1, "angle_from_the_leaving_atom": 110}, {"atoms": "B6–F9", "group": "F", "length_ang": 1.441, "bond_order": 0.69, "charge": -0.5, "hydrogen_bonds_accepted": 1, "angle_from_the_leaving_atom": 112}]}], "net_reaction": {"about": "That bond's reaction with the neutral reagent, between separate molecules in the continuum with no explicit water, each at 1 mol/L but for water, which is pure. Against eight measured equilibria, ωB97M-V's net reactions are 28 kJ/mol (109%) too favourable for the four in which HF replaces a borate's OH, and 6 (47%) off on average for the rest. Against the NBS tables (Wagman et al., J. Phys. Chem. Ref. Data 11, Suppl. 2, 1982), ωB97M-V in SMD hydrates a lone HF 14 kJ/mol (43%) too weakly, and a water 4 kJ/mol (16%) too strongly, which by itself makes the side with HF too high.", "smiles": "F + OB(O)O[Si](O)(O)O >> OB(O)F + O[Si](O)(O)O", "free_energy_at_25_C_kJ_per_mol": {"ωB97M-V": -24.8, "PBE0-D3(BJ)": -24.6, "r²SCAN-D4": -27.4, "LC-ωPBE-D3(BJ)": -23.5, "CCSD(T)": -23.3, "ωB97M-V in C-PCM": -20.8}, "energy_without_thermal_terms_by_ωB97M-V_kJ_per_mol": -15.8}, "other_saddles_or_held_points": {"about": "These are the structures' own B3LYP-D4 energies, with no thermal terms, above the reactants' complex. None is on the paths above.", "list": [{"between": ["intermediate 3", "intermediate 1"], "is_a_saddle": true, "energy_kJ_per_mol": -5.2, "changing_bonds_ang": ["O–H 1.27", "O–H 1.16"]}]}, "starts_in_the_search": 9828, "series": ["B–OSi(OH)₃, with OH or F on the centre, in which what changes is the number of F groups on the centre", "B(OH)₂ bound to a bridge, in which what changes is the group that leaves", "B(OH)₂–OSi(OH)₃ with each etchant"], "structures_ang": {"the separate cluster": ["O 2.422 1.452 0.560", "B 1.533 0.458 0.258", "O 1.956 -0.838 0.142", "O 0.203 0.745 0.060", "Si -1.135 -0.137 -0.262", "O -1.400 -1.011 1.094", "O -0.992 -1.056 -1.603", "O -2.360 0.864 -0.652", "H 2.009 2.328 0.617", "H 2.907 -0.954 0.293", "H -2.158 -1.614 1.121", "H -0.351 -1.783 -1.606", "H -2.633 1.546 -0.021"], "the reactants' complex": ["O 0.312 -1.036 3.311", "Si -0.082 -0.097 2.027", "O -1.487 0.662 2.292", "O 1.066 1.015 1.687", "O -0.212 -1.150 0.782", "B 0.253 -2.418 0.490", "O 0.888 -3.195 1.429", "O 0.085 -2.942 -0.754", "F 2.840 -0.681 -1.590", "O 0.375 2.474 -0.542", "O 3.370 -0.056 0.966", "O -2.238 2.180 0.187", "O -1.124 -1.147 -2.396", "O 0.967 0.547 -2.362", "O -3.221 -0.011 -1.153", "H 0.601 -0.636 4.145", "H -1.832 1.267 1.583", "H 1.968 0.645 1.443", "H 0.928 -2.762 2.300", "H -0.374 -2.321 -1.373", "H 1.986 -0.129 -1.929", "H 0.723 2.081 0.295", "H 0.812 3.335 -0.639", "H 3.217 -0.341 0.034", "H 3.532 -0.875 1.460", "H -2.748 2.995 0.312", "H -1.352 2.452 -0.161", "H -1.404 -1.438 -3.277", "H -1.927 -0.733 -1.973", "H 0.750 1.276 -1.723", "H 0.169 -0.049 -2.392", "H -2.920 0.822 -0.715", "H -3.922 0.262 -1.764"], "saddle 1": ["O 0.135 -0.936 3.261", "Si -0.205 0.002 1.963", "O -1.594 0.787 2.266", "O 0.953 1.138 1.713", "O -0.380 -0.941 0.633", "B 0.307 -2.099 0.204", "O 0.887 -2.853 1.230", "O -0.146 -2.770 -0.923", "F 1.881 -1.252 -0.538", "O 0.412 2.456 -0.614", "O 3.339 0.102 1.162", "O -2.260 2.383 0.140", "O -1.126 -0.804 -2.803", "O 1.031 0.411 -2.109", "O -2.758 -0.212 -0.788", "H 0.474 -1.820 3.031", "H -1.906 1.438 1.590", "H 1.890 0.810 1.585", "H 1.256 -3.692 0.921", "H -0.519 -2.180 -1.605", "H 1.429 -0.288 -1.436", "H 0.702 2.119 0.271", "H 0.913 3.271 -0.775", "H 2.909 -0.508 0.509", "H 3.685 -0.471 1.863", "H -2.761 3.211 0.191", "H -1.374 2.612 -0.223", "H -1.474 -0.801 -3.707", "H -1.860 -0.507 -2.196", "H 0.789 1.240 -1.575", "H 0.164 -0.004 -2.455", "H -2.050 -0.585 -0.222", "H -2.741 0.743 -0.564"], "intermediate 1": ["O -1.855 -0.163 -0.817", "Si -0.466 -0.531 -1.642", "O -0.260 0.612 -2.780", "O -0.662 -1.942 -2.459", "O 0.794 -0.600 -0.645", "B 1.255 -0.937 0.678", "O 0.310 -0.580 1.758", "O 2.527 -0.261 0.893", "F 1.457 -2.390 0.756", "O -0.628 -3.764 -0.352", "O 0.802 2.920 -1.892", "O -2.050 2.320 0.245", "O -2.058 -1.991 1.191", "O 2.105 2.343 0.473", "O -0.071 1.879 1.834", "H -2.086 -0.771 -0.072", "H 0.138 1.475 -2.485", "H -0.687 -2.735 -1.877", "H -0.532 -1.080 1.698", "H 2.861 -0.410 1.789", "H -1.810 2.971 -0.433", "H 0.216 -3.483 0.061", "H -0.607 -4.733 -0.382", "H 1.330 2.736 -1.079", "H 1.430 3.304 -2.522", "H -2.053 1.444 -0.221", "H 0.758 2.212 1.363", "H -2.826 -2.249 1.721", "H -1.732 -2.806 0.742", "H 2.821 2.902 0.810", "H 2.396 1.394 0.597", "H -0.862 2.101 1.220", "H 0.044 0.813 1.826"], "saddle 2": ["O 2.015 -0.283 -0.779", "Si 0.460 -0.692 -1.027", "O -0.471 0.611 -1.384", "O 0.483 -1.767 -2.237", "O -0.104 -1.342 0.398", "B -1.533 -1.833 0.743", "O -2.366 -1.833 -0.432", "O -2.090 -0.983 1.772", "F -1.359 -3.173 1.185", "O 0.751 3.009 -2.085", "O -1.750 -3.192 -2.668", "O -1.576 1.578 0.839", "O 1.078 -0.696 2.403", "O 0.917 1.885 2.116", "O 2.421 2.310 -0.080", "H 2.233 0.639 -0.494", "H -0.937 1.026 -0.596", "H -0.315 -2.322 -2.447", "H -2.771 -0.972 -0.609", "H -1.591 -1.037 2.601", "H 1.082 0.319 2.376", "H 0.284 2.147 -1.989", "H 1.142 2.989 -2.972", "H -1.644 -4.138 -2.486", "H -2.110 -2.801 -1.831", "H -0.763 1.809 1.339", "H -1.858 0.720 1.236", "H 0.529 -1.050 1.410", "H 2.005 -0.987 2.385", "H 1.523 2.148 1.375", "H 1.108 2.481 2.856", "H 3.300 2.717 -0.090", "H 1.908 2.713 -0.830"], "intermediate 2": ["O -0.313 -0.194 3.336", "Si -0.725 0.411 1.894", "O -0.458 2.031 1.846", "O -2.279 0.137 1.546", "O 0.180 -0.324 0.694", "B 1.753 -0.212 0.460", "O 1.974 0.371 -0.823", "O 2.326 -1.514 0.621", "F 2.172 0.612 1.535", "O -0.925 -1.855 -0.895", "O 1.273 -2.334 3.053", "O 0.612 -0.808 -2.849", "O -2.970 -0.031 -1.028", "O -1.256 1.317 -2.592", "O 0.368 2.693 -0.806", "H 0.276 -1.003 3.326", "H 0.304 2.375 2.339", "H -2.596 0.143 0.601", "H 1.531 1.245 -0.886", "H 2.186 -2.084 -0.148", "H -0.309 -1.016 0.013", "H -0.416 -1.655 -1.722", "H -1.800 -1.421 -1.028", "H 1.992 -2.400 3.700", "H 1.718 -2.146 2.191", "H 1.147 -1.193 -3.559", "H 1.243 -0.428 -2.184", "H -2.421 0.539 -1.638", "H -3.885 0.015 -1.342", "H -0.724 1.876 -1.981", "H -0.643 0.593 -2.841", "H 0.033 2.645 0.114", "H 0.631 3.615 -0.946"], "saddle 3": ["O 1.899 -0.371 -1.732", "Si 0.314 -0.721 -1.693", "O -0.610 0.626 -1.779", "O 0.044 -1.699 -2.973", "O -0.071 -1.548 -0.312", "B -1.869 -2.192 0.036", "O -2.439 -2.060 -1.226", "O -2.293 -1.366 1.065", "F -1.511 -3.485 0.357", "O 0.510 3.077 -2.411", "O -0.950 -1.899 3.366", "O -1.609 1.296 0.563", "O 1.196 -0.980 1.917", "O 0.976 1.671 1.565", "O 2.387 2.100 -0.729", "H 2.186 0.506 -1.368", "H -1.041 0.928 -0.919", "H -0.827 -2.131 -2.976", "H -2.925 -1.229 -1.332", "H -1.880 -1.585 1.939", "H 1.214 0.014 1.877", "H 0.051 2.209 -2.332", "H 0.764 3.149 -3.344", "H -0.099 -1.571 2.992", "H -1.152 -1.301 4.102", "H -0.759 1.464 1.027", "H -1.890 0.395 0.842", "H 0.455 -1.374 0.528", "H 2.117 -1.270 2.008", "H 1.532 1.915 0.782", "H 1.200 2.305 2.263", "H 3.261 2.520 -0.738", "H 1.820 2.607 -1.366"], "the products' complex": ["O -0.997 1.188 -1.502", "Si 0.288 2.081 -1.001", "O -0.226 3.285 -0.044", "O 0.923 2.715 -2.379", "O 1.376 1.183 -0.179", "B -0.159 -0.790 2.306", "O -1.118 0.167 2.303", "O -0.064 -1.883 1.518", "F 0.824 -0.631 3.232", "O -1.833 -2.239 -0.389", "O 2.318 -2.930 0.561", "O -0.291 -1.230 -2.462", "O -2.834 0.263 0.272", "O 2.206 -1.086 -1.402", "O -0.475 2.845 2.583", "H -0.793 0.322 -1.947", "H -0.307 3.132 0.938", "H 1.738 3.235 -2.307", "H -1.799 0.139 1.575", "H -0.767 -2.010 0.807", "H 1.728 0.363 -0.611", "H -1.328 -1.982 -1.194", "H -2.413 -1.467 -0.217", "H 3.034 -2.791 1.200", "H 1.504 -2.609 1.013", "H 0.663 -1.271 -2.196", "H -0.325 -1.455 -3.404", "H -3.656 0.768 0.355", "H -2.277 0.727 -0.402", "H 2.353 -1.793 -0.717", "H 3.009 -1.056 -1.944", "H -0.680 1.883 2.599", "H 0.377 2.929 3.037"], "saddle 4": ["O -0.332 -0.173 3.196", "Si -0.789 0.188 1.683", "O -0.697 1.809 1.381", "O -2.315 -0.334 1.462", "O 0.260 -0.503 0.627", "B 2.216 -0.129 0.482", "O 2.285 0.305 -0.827", "O 2.768 -1.350 0.843", "F 2.260 0.805 1.491", "O -0.627 -1.513 -1.580", "O 1.716 -1.905 3.390", "O 1.905 -1.700 -2.690", "O -3.742 0.838 -0.535", "O -1.629 0.896 -2.405", "O 0.428 2.306 -1.102", "H 0.421 -0.817 3.312", "H -1.303 2.413 1.836", "H -2.857 0.078 0.743", "H 1.717 1.098 -0.991", "H 2.788 -1.996 0.121", "H -0.094 -0.932 -0.229", "H 0.204 -1.666 -2.088", "H -4.490 0.306 -0.851", "H 1.411 -2.820 3.477", "H 2.126 -1.854 2.497", "H 2.132 -0.938 -2.106", "H 2.012 -1.370 -3.595", "H -2.388 0.960 -1.787", "H -4.130 1.690 -0.279", "H -0.932 1.466 -2.011", "H -1.016 -0.689 -1.972", "H 0.039 2.305 -0.198", "H 0.654 3.228 -1.297"], "intermediate 3": ["O -1.830 -0.200 -0.909", "Si -0.422 -0.593 -1.679", "O -0.168 0.518 -2.840", "O -0.565 -2.027 -2.457", "O 0.803 -0.611 -0.631", "B 1.294 -0.958 0.656", "O 0.280 -0.608 1.773", "O 2.518 -0.253 0.915", "F 1.456 -2.383 0.795", "O -0.698 -3.774 -0.284", "O 0.460 2.895 -1.683", "O -1.876 2.495 -0.152", "O -1.973 -1.904 1.255", "O 2.147 2.390 0.416", "O -0.145 1.904 1.901", "H -2.063 -0.740 -0.119", "H 0.088 1.419 -2.519", "H -0.644 -2.800 -1.853", "H -0.590 -1.100 1.695", "H 2.878 -0.441 1.794", "H -1.149 2.811 -0.732", "H 0.169 -3.561 0.114", "H -0.758 -4.742 -0.299", "H 1.148 2.759 -0.985", "H 0.753 3.654 -2.208", "H -1.998 1.561 -0.435", "H 0.684 2.245 1.494", "H -2.664 -2.116 1.900", "H -1.702 -2.749 0.823", "H 2.930 2.924 0.616", "H 2.406 1.444 0.569", "H -0.844 2.135 1.236", "H 0.074 0.407 1.834"]}, "run_times": ["search by a learned potential (OrbMol-v2) plus a model of solvation (33 atoms): 1,197 s on 32 vCPUs (AMD EPYC).", "convergence of saddles, with the descents to their ends, by B3LYP-D4 in C-PCM water, in PySCF, 5 runs (33 atoms): 540 to 1,086 s each on 16 vCPUs (AMD EPYC, Intel Xeon).", "relaxation of the lowest candidates by B3LYP-D4 in C-PCM water, in PySCF, 5 runs (33 atoms): 417 to 643 s each on 16 vCPUs (AMD EPYC, Intel Xeon).", "vibrations by B3LYP-D4 in C-PCM water, in PySCF, 9 runs (33 atoms): 745 to 1,154 s each on 32 vCPUs (AMD EPYC).", "search by a learned potential (OrbMol-v2) plus a model of solvation, 2 runs (13 to 20 atoms): 172 to 680 s each on 16 vCPUs (AMD EPYC, Intel Xeon).", "relaxation of the lowest candidates by B3LYP-D4 in C-PCM water, in PySCF, 5 runs (2 to 20 atoms): 12 to 271 s each on 4 vCPUs (AMD EPYC, Intel Xeon).", "vibrations by B3LYP-D4 in C-PCM water, in PySCF, 2 runs (13 to 20 atoms): 165 to 299 s each on 16 vCPUs (AMD EPYC, Intel Xeon).", "search by a learned potential (OrbMol-v2) plus a model of solvation, 3 runs (2 to 9 atoms): 11 to 208 s each on 4 vCPUs (AMD EPYC).", "vibrations by B3LYP-D4 in C-PCM water, in PySCF, 3 runs (2 to 9 atoms): 7 to 62 s each on 4 vCPUs (AMD EPYC).", "def2-TZVPD single points in PySCF, in four functionals in SMD water, and in ωB97M-V also in C-PCM and a vacuum, 9 runs (33 atoms): 754 to 1,072 s each on 8 vCPUs (AMD EPYC).", "def2-TZVPD single points in PySCF, in four functionals in SMD water, and in ωB97M-V also in C-PCM and a vacuum, 5 runs (2 to 20 atoms): 11 to 288 s each on 4 vCPUs (AMD EPYC, Intel Xeon)."]}